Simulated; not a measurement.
{"series": "Ga0.75Sc0.25N with 6 X on cation sites, in a cell of 48 formula units, stress-free", "what_changes": "the element X", "about": "These values are gathered from the members' own records, and the series may have further members that aren't given here. A pair of members is compared in the methods that have both. The methods disagree on it if two put it in opposite orders, each by more than any stated margin, and it's otherwise too close to tell if one is within that margin. Signs are counted likewise. A percentage is null where the mean size is within the margin. Agreement between methods doesn't show that they're right.", "quantities": [{"quantity": "the rock salt phase's energy over the wurtzite phase's, in meV per formula unit", "methods_and_checks": ["DFT, from structures that the learned potential PET-MAD proposed. Each semilocal functional has its own relaxations, and any other method is a single point on those of r²SCAN+rVV10. Rock salt's cations are always quasi-random. The nearest checks against measurements follow, for r²SCAN+rVV10. The dopant's share past which rock salt is lower than wurtzite, against where it first appears in films: 33% off on 4 values (mark 25%). This missed our marks. It's 49% against 35 to 40% in AlScN, 37% against 58% in ZnMgO, and 19% against 30% in AlCrN."], "members": [{"member": "B", "r²SCAN+rVV10": 417.6, "r²SCAN": 451.8, "PBEsol": 402.9, "LDA": 407.3, "HSE06": 460.1}, {"member": "Y", "r²SCAN+rVV10": 349.0, "r²SCAN": 398.1, "PBEsol": 321.6, "LDA": 316.5, "HSE06": 407.3}, {"member": "La", "note": "No value, as the rock salt phase distorted past our own limit of 0.40 Å rms."}, {"member": "Lu", "r²SCAN+rVV10": 332.5, "r²SCAN": 388.3, "PBEsol": 309.6, "LDA": 301.1, "HSE06": 398.1}, {"member": "Gd", "r²SCAN+rVV10": 369.8, "r²SCAN": 415.6, "PBEsol": 339.0, "LDA": 333.4, "HSE06": 427.9}, {"member": "In", "r²SCAN+rVV10": 437.4, "r²SCAN": 494.4, "PBEsol": 421.8, "LDA": 418.1, "HSE06": 509.8}], "agreement": {"margin": 2.0, "all methods": {"on_each_member's_sign": {"agree": 5, "disagree": 0}, "on_each_pair's_order": {"agree": 10, "disagree": 0}}, "r²SCAN against r²SCAN+rVV10": {"on_each_member's_sign": {"agree": 5, "disagree": 0}, "on_each_pair's_order": {"agree": 10, "disagree": 0}, "mean_difference": 48.4, "mean_absolute_difference_as_percent_of_the_mean_size": 12.7, "mean_absolute_difference_in_changes_between_members_as_percent_of_their_mean_size": 20.0}, "PBEsol against r²SCAN+rVV10": {"on_each_member's_sign": {"agree": 5, "disagree": 0}, "on_each_pair's_order": {"agree": 10, "disagree": 0}, "mean_difference": -22.3, "mean_absolute_difference_as_percent_of_the_mean_size": 5.8, "mean_absolute_difference_in_changes_between_members_as_percent_of_their_mean_size": 15.8}, "LDA against r²SCAN+rVV10": {"on_each_member's_sign": {"agree": 5, "disagree": 0}, "on_each_pair's_order": {"agree": 10, "disagree": 0}, "mean_difference": -26.0, "mean_absolute_difference_as_percent_of_the_mean_size": 6.8, "mean_absolute_difference_in_changes_between_members_as_percent_of_their_mean_size": 23.5}, "HSE06 against r²SCAN+rVV10": {"on_each_member's_sign": {"agree": 5, "disagree": 0}, "on_each_pair's_order": {"agree": 10, "disagree": 0}, "mean_difference": 59.4, "mean_absolute_difference_as_percent_of_the_mean_size": 15.6, "mean_absolute_difference_in_changes_between_members_as_percent_of_their_mean_size": 24.2}}}, {"quantity": "the wurtzite phase's gap, in eV", "methods_and_checks": ["DFT, from structures that the learned potential PET-MAD proposed. Each semilocal functional has its own relaxations, and any other method is a single point on those of r²SCAN+rVV10. The gap counts a defect's level. The nearest checks against measurements follow. The HSE06 gap, against AlScN, AlBN, AlYN and ZnMgO films: 12% off on 13 values (mark 10%); the changes are 39% off; 7 of 8 go the right way. This missed our marks."], "members": [{"member": "B", "r²SCAN+rVV10": 2.28, "r²SCAN": 2.27, "PBEsol": 1.85, "LDA": 2.02, "HSE06": 3.11}, {"member": "Y", "r²SCAN+rVV10": 2.63, "r²SCAN": 2.65, "PBEsol": 2.21, "LDA": 2.36, "HSE06": 3.41}, {"member": "La", "r²SCAN+rVV10": 2.08, "r²SCAN": 2.1, "PBEsol": 1.67, "LDA": 1.78, "HSE06": 2.92}, {"member": "Lu", "r²SCAN+rVV10": 2.71, "r²SCAN": 2.73, "PBEsol": 2.28, "LDA": 2.45, "HSE06": 3.51}, {"member": "Gd", "r²SCAN+rVV10": 2.59, "r²SCAN": 2.6, "PBEsol": 2.16, "LDA": 2.31, "HSE06": 3.38}, {"member": "In", "r²SCAN+rVV10": 2.41, "r²SCAN": 2.42, "PBEsol": 2.0, "LDA": 2.19, "HSE06": 3.21}], "agreement": {"margin": 0.03, "all methods": {"on_each_member's_sign": {"agree": 6, "disagree": 0}, "on_each_pair's_order": {"agree": 14, "disagree": 0, "too_close_to_tell": 1}}, "r²SCAN against r²SCAN+rVV10": {"on_each_member's_sign": {"agree": 6, "disagree": 0}, "on_each_pair's_order": {"agree": 15, "disagree": 0}, "mean_difference": 0.0117, "mean_absolute_difference_as_percent_of_the_mean_size": 0.6, "mean_absolute_difference_in_changes_between_members_as_percent_of_their_mean_size": 4.3}, "PBEsol against r²SCAN+rVV10": {"on_each_member's_sign": {"agree": 6, "disagree": 0}, "on_each_pair's_order": {"agree": 15, "disagree": 0}, "mean_difference": -0.422, "mean_absolute_difference_as_percent_of_the_mean_size": 17.2, "mean_absolute_difference_in_changes_between_members_as_percent_of_their_mean_size": 3.9}, "LDA against r²SCAN+rVV10": {"on_each_member's_sign": {"agree": 6, "disagree": 0}, "on_each_pair's_order": {"agree": 15, "disagree": 0}, "mean_difference": -0.265, "mean_absolute_difference_as_percent_of_the_mean_size": 10.8, "mean_absolute_difference_in_changes_between_members_as_percent_of_their_mean_size": 10.7}, "HSE06 against r²SCAN+rVV10": {"on_each_member's_sign": {"agree": 6, "disagree": 0}, "on_each_pair's_order": {"agree": 14, "disagree": 0, "too_close_to_tell": 1}, "mean_difference": 0.807, "mean_absolute_difference_as_percent_of_the_mean_size": 32.9, "mean_absolute_difference_in_changes_between_members_as_percent_of_their_mean_size": 9.6}}}, {"quantity": "the barrier to uniform reversal by the layered hexagonal structure, in meV per formula unit", "methods_and_checks": ["DFT, from structures that the learned potential PET-MAD proposed. Each semilocal functional has its own relaxations, and any other method is a single point on those of r²SCAN+rVV10. A barrier is its top over the starting state, so it leaves out the larger climb from any lower structure on the way. Barriers have no measured values. The nearest checks against measurements follow, for r²SCAN+rVV10. The steepest slope of a uniform reversal's energy against its polarisation, in stress-free cells, against alloy films' coercive fields: 4.0 times as large on 9 values (mark 50%). This missed our marks. In clamped AlScN it's 6 times. Films switch by nuclei and moving walls. That slope's relative changes, against those of coercive fields: the changes are 39% off; 12 of 14 go the right way. This met our marks."], "members": [{"member": "B", "r²SCAN+rVV10": 254.0, "r²SCAN": 257.2, "PBEsol": 232.1, "LDA": 229.6, "HSE06": 260.1}, {"member": "Y", "r²SCAN+rVV10": 188.6, "r²SCAN": 198.1, "PBEsol": 167.0, "LDA": 168.3, "HSE06": 194.9}, {"member": "La", "r²SCAN+rVV10": 232.0, "r²SCAN": 238.5, "PBEsol": 204.9, "LDA": 210.1, "HSE06": 235.8}, {"member": "Lu", "r²SCAN+rVV10": 180.2, "r²SCAN": 190.8, "PBEsol": 161.4, "LDA": 161.0, "HSE06": 189.7}, {"member": "Gd", "r²SCAN+rVV10": 200.7, "r²SCAN": 209.9, "PBEsol": 178.1, "LDA": 179.8, "HSE06": 207.9}, {"member": "In", "r²SCAN+rVV10": 247.6, "r²SCAN": 258.2, "PBEsol": 231.5, "LDA": 234.8, "HSE06": 258.9}], "agreement": {"margin": 2.0, "all methods": {"on_each_member's_sign": {"agree": 6, "disagree": 0}, "on_each_pair's_order": {"agree": 14, "disagree": 1}}, "r²SCAN against r²SCAN+rVV10": {"on_each_member's_sign": {"agree": 6, "disagree": 0}, "on_each_pair's_order": {"agree": 14, "disagree": 0, "too_close_to_tell": 1}, "mean_difference": 8.27, "mean_absolute_difference_as_percent_of_the_mean_size": 3.8, "mean_absolute_difference_in_changes_between_members_as_percent_of_their_mean_size": 8.6}, "PBEsol against r²SCAN+rVV10": {"on_each_member's_sign": {"agree": 6, "disagree": 0}, "on_each_pair's_order": {"agree": 14, "disagree": 0, "too_close_to_tell": 1}, "mean_difference": -21.3, "mean_absolute_difference_as_percent_of_the_mean_size": 9.8, "mean_absolute_difference_in_changes_between_members_as_percent_of_their_mean_size": 11.6}, "LDA against r²SCAN+rVV10": {"on_each_member's_sign": {"agree": 6, "disagree": 0}, "on_each_pair's_order": {"agree": 14, "disagree": 1}, "mean_difference": -19.9, "mean_absolute_difference_as_percent_of_the_mean_size": 9.2, "mean_absolute_difference_in_changes_between_members_as_percent_of_their_mean_size": 11.6}, "HSE06 against r²SCAN+rVV10": {"on_each_member's_sign": {"agree": 6, "disagree": 0}, "on_each_pair's_order": {"agree": 14, "disagree": 0, "too_close_to_tell": 1}, "mean_difference": 7.37, "mean_absolute_difference_as_percent_of_the_mean_size": 3.4, "mean_absolute_difference_in_changes_between_members_as_percent_of_their_mean_size": 8.4}}}, {"quantity": "the barrier on the lowest free path found, in meV per formula unit", "methods_and_checks": ["DFT, from structures that the learned potential PET-MAD proposed. Each semilocal functional has its own relaxations, and any other method is a single point on those of r²SCAN+rVV10. A barrier is its top over the starting state, so it leaves out the larger climb from any lower structure on the way. On a free path the rows of atoms needn't reverse in step, so its barrier depends on the cell's size. The main method is r²SCAN+rVV10. The other methods have only the saddle that is highest in the main one. Barriers have no measured values. The nearest checks against measurements follow, for r²SCAN+rVV10. The steepest slope of a uniform reversal's energy against its polarisation, in stress-free cells, against alloy films' coercive fields: 4.0 times as large on 9 values (mark 50%). This missed our marks. In clamped AlScN it's 6 times. Films switch by nuclei and moving walls. That slope's relative changes, against those of coercive fields: the changes are 39% off; 12 of 14 go the right way. This met our marks."], "members": [{"member": "B", "r²SCAN+rVV10": 64.3, "r²SCAN": 62.1, "PBEsol": 57.9, "LDA": 60.3, "HSE06": 58.2}, {"member": "Y", "r²SCAN+rVV10": 69.7, "r²SCAN": 65.7, "PBEsol": 64.4, "LDA": 68.5, "HSE06": 63.4}, {"member": "La", "r²SCAN+rVV10": 53.0, "r²SCAN": 46.7, "PBEsol": 48.5, "LDA": 53.9, "HSE06": 42.9}, {"member": "Lu", "r²SCAN+rVV10": 72.8, "r²SCAN": 71.0, "PBEsol": 67.8, "LDA": 70.5, "HSE06": 69.0}, {"member": "Gd", "r²SCAN+rVV10": 69.0, "r²SCAN": 65.3, "PBEsol": 63.7, "LDA": 67.5, "HSE06": 63.1}, {"member": "In", "r²SCAN+rVV10": 92.1, "r²SCAN": 87.2, "PBEsol": 85.8, "LDA": 91.5, "HSE06": 84.7}], "agreement": {"margin": 2.0, "all methods": {"on_each_member's_sign": {"agree": 6, "disagree": 0}, "on_each_pair's_order": {"agree": 13, "disagree": 0, "too_close_to_tell": 2}}, "r²SCAN against r²SCAN+rVV10": {"on_each_member's_sign": {"agree": 6, "disagree": 0}, "on_each_pair's_order": {"agree": 14, "disagree": 0, "too_close_to_tell": 1}, "mean_difference": -3.82, "mean_absolute_difference_as_percent_of_the_mean_size": 5.4, "mean_absolute_difference_in_changes_between_members_as_percent_of_their_mean_size": 13.9}, "PBEsol against r²SCAN+rVV10": {"on_each_member's_sign": {"agree": 6, "disagree": 0}, "on_each_pair's_order": {"agree": 14, "disagree": 0, "too_close_to_tell": 1}, "mean_difference": -5.47, "mean_absolute_difference_as_percent_of_the_mean_size": 7.8, "mean_absolute_difference_in_changes_between_members_as_percent_of_their_mean_size": 6.0}, "LDA against r²SCAN+rVV10": {"on_each_member's_sign": {"agree": 6, "disagree": 0}, "on_each_pair's_order": {"agree": 13, "disagree": 0, "too_close_to_tell": 2}, "mean_difference": -1.45, "mean_absolute_difference_as_percent_of_the_mean_size": 2.5, "mean_absolute_difference_in_changes_between_members_as_percent_of_their_mean_size": 13.5}, "HSE06 against r²SCAN+rVV10": {"on_each_member's_sign": {"agree": 6, "disagree": 0}, "on_each_pair's_order": {"agree": 14, "disagree": 0, "too_close_to_tell": 1}, "mean_difference": -6.6, "mean_absolute_difference_as_percent_of_the_mean_size": 9.4, "mean_absolute_difference_in_changes_between_members_as_percent_of_their_mean_size": 16.3}}}, {"quantity": "the polarisation that reverses by the layered hexagonal structure, in μC/cm²", "methods_and_checks": ["DFT, from structures that the learned potential PET-MAD proposed. Each semilocal functional has its own relaxations, and any other method is a single point on those of r²SCAN+rVV10. The nearest checks against measurements follow, for r²SCAN+rVV10. The polarisation, against the remanent one of AlScN, AlBN, AlYN, AlGdN, GaScN and ZnMgO films: 7% off on 15 values (mark 10%); the changes are 37% off; 6 of 6 go the right way. This met our marks."], "members": [{"member": "B", "r²SCAN+rVV10": 122.3, "r²SCAN": 122.4, "PBEsol": 122.5, "LDA": 124.4}, {"member": "Y", "r²SCAN+rVV10": 106.8, "r²SCAN": 107.3, "PBEsol": 106.9, "LDA": 108.1}, {"member": "La", "r²SCAN+rVV10": 108.5, "r²SCAN": 108.4, "PBEsol": 108.1, "LDA": 109.9}, {"member": "Lu", "r²SCAN+rVV10": 109.3, "r²SCAN": 109.9, "PBEsol": 109.7, "LDA": 111.1}, {"member": "Gd", "r²SCAN+rVV10": 107.7, "r²SCAN": 108.0, "PBEsol": 107.8, "LDA": 109.1}, {"member": "In", "r²SCAN+rVV10": 118.3, "r²SCAN": 118.0, "PBEsol": 118.5, "LDA": 120.7}], "agreement": {"margin": 0.3, "all methods": {"on_each_member's_sign": {"agree": 6, "disagree": 0}, "on_each_pair's_order": {"agree": 14, "disagree": 0, "too_close_to_tell": 1}}, "r²SCAN against r²SCAN+rVV10": {"on_each_member's_sign": {"agree": 6, "disagree": 0}, "on_each_pair's_order": {"agree": 15, "disagree": 0}, "mean_difference": 0.183, "mean_absolute_difference_as_percent_of_the_mean_size": 0.3, "mean_absolute_difference_in_changes_between_members_as_percent_of_their_mean_size": 5.9}, "PBEsol against r²SCAN+rVV10": {"on_each_member's_sign": {"agree": 6, "disagree": 0}, "on_each_pair's_order": {"agree": 14, "disagree": 0, "too_close_to_tell": 1}, "mean_difference": 0.1, "mean_absolute_difference_as_percent_of_the_mean_size": 0.2, "mean_absolute_difference_in_changes_between_members_as_percent_of_their_mean_size": 4.0}, "LDA against r²SCAN+rVV10": {"on_each_member's_sign": {"agree": 6, "disagree": 0}, "on_each_pair's_order": {"agree": 15, "disagree": 0}, "mean_difference": 1.73, "mean_absolute_difference_as_percent_of_the_mean_size": 1.5, "mean_absolute_difference_in_changes_between_members_as_percent_of_their_mean_size": 7.3}}}]}